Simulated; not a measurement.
{"formula": "BaSnO3", "space_group": "Pm-3m", "property": "point defect", "of": {"defect": "La on Ba's site"}, "method": {"name": "r²SCAN supercell at one k-point, searched from several starting structures in PBEsol, relaxed in VASP, given its energies by single points in our DFT code, corrected for its size, and set against HSE06's band edges, with VASP's changes of energy in a larger supercell of 130 atoms", "program": "VASP 6.6.1 for the supercells' structures, with our DFT code for their energies, our DFT code for the band edges and the permittivity, and pydefect 0.10.1 for the correction", "known_error": "Twenty donors' levels were 0.15 eV from measured ones on average, but the seven deeper than 0.1 eV were 0.4 off and the worst 1.4; formation energies were 0.5 eV off for Schottky and Frenkel pairs, nearly all in halides, and a like calculation of neutral oxygen vacancies was 0.8 eV off; those tests had no larger supercell. All those tests but the oxygen vacancies' had VASP's energies for the supercells, and not our DFT code's. The cells weren't relaxed again in our DFT code, which would usually change the energies only slightly."}, "notes": ["Charges from +1 to −1 were calculated, in a supercell of 60 atoms whose images lie 10.1 Å apart. There, at one mean-value k-point, away from Γ, VASP relaxed eight defect structures with PBEsol, and then, with r²SCAN, the best at each charge that the defect held. A relaxation stops, often at its first step in the second functional, once it is predicted to gain under 4 meV more in the first or 8 meV in the second, and that gain is counted. One that runs out of steps may have up to 50 meV left. The size correction (after Kumagai and Oba) uses a static permittivity of 18.3.", "O₂ is taken as no richer than at 1000 K and 1 bar, and all else is at 0 K.", "The remaining notes are on the crystal's structure and ground state.", "The gap of an oxide of Zn, Cd, In or tetravalent Sn in r²SCAN is often half the real one."], "caution": "Some of these results are doubtful; see the notes after them.", "values": {"host_band_gap_eV": 2.51, "stable_charges": [1, 0], "further_charges_may_be_stable": true, "transition_levels": [{"charges": "+1/0", "above_valence_band_eV": 2.5, "below_conduction_band_eV": 0.01, "kind": "shallow donor"}], "formation_energy_with_fermi_level_at_valence_band_top_eV": {"+1": -2.63, "0": -0.12}, "formation_energy_with_fermi_level_in_mid_gap_eV": -1.37, "growth_for_these_energies": {"favours_the_defect": "most", "chemical_potentials_from_elements_at_0_K_eV": {"La": -4.51, "Ba": -2.92}, "in_equilibrium_with": ["elemental Sn", "solid La₂O₃ from the Materials Project", "solid La₂Sn₂O₇ from the Materials Project"]}}, "structure": {"cell": {"a": 4.131}, "sites": [["Ba", "1a", 0, 0, 0], ["Sn", "1b", 0.5, 0.5, 0.5], ["O", "3c", 0, 0.5, 0.5]], "relaxed_in": "r²SCAN", "starting_structure": "a measured one from the Crystallography Open Database"}, "ground_state": {"method": "r²SCAN", "program": "our DFT code", "energy_above_hull_meV_per_atom": 0, "magnetic_order": "none"}, "notes_on_the_results": {"notes": ["Its formation energy is below zero at every Fermi level, so either the crystal takes up this defect in bulk, or a competing phase that would limit it isn't listed.", "Aligned by the mean electrostatic potential, HSE06's valence-band top lies 0.83 eV below r²SCAN's, and its conduction-band bottom 0.12 eV above r²SCAN's, whose gap is 1.56 eV with the supercell's settings. These values leave out spin–orbit coupling, which hardly changes the ground state's gap. Unless it is said below, a deep level stays put while those edges move, so its depth changes by that edge's shift.", "The formation energies and levels are from single points in our DFT code with r²SCAN, at the same k-point, on the structures that VASP relaxed: the perfect cell's and the defect's at a charge of +1. The elements' energies are our DFT code's too, as the chemical potentials are. The structures, the spins, the orbitals that decide which states count, the band masses and the changes in the larger supercell are VASP's. So are r²SCAN's own gap and band edges above.", "With r²SCAN, VASP also relaxed the states that are stable or nearly so in a larger supercell, of 130 atoms whose images lie 13.1 Å apart, and corrected them likewise. That changed their energies by +0.01 eV at +1. The results include those changes, while the structures and any other state's energy are the first cell's. Counting from the valence-band top, the first cell alone gave (+1/0) shallow, under 0.01 eV from the conduction-band bottom by a hydrogen-like model.", "The level (+1/0) is shallow: no deeper state of its electron was found by a search that began in PBEsol, and a hydrogen-like model with a calculated band mass of 0.2 free-electron masses binds it by under 0.01 eV.", "At a charge of +1, it has 12 O at 2.76 to 2.84 Å, where Ba had 12 O at 2.92 Å.", "Where La has a partly filled d or f shell, its levels are less sure, since r²SCAN misplaces such a shell. At a charge of −1 the extra electrons spread widely from each of the search's usual starting structures that settled in PBEsol, whose conduction band lies too low. So three distorted starting structures were relaxed again at a k-point where that band lies 1.35 eV higher. None gave a settled structure with those electrons localised in the gap. A DX centre isn't ruled out.", "Only the nearest neighbours are listed, so longer bonds may be left out. HSE06 often makes so wide a gap too narrow, by a few tenths of an eV or, in the widest, by over 2 eV, so levels may lie further from one edge or both than is given, and one just inside the true gap may be missed. The edges' error also passes into the formation energies of charged states, and of those with a shallow or localised carrier."]}, "run_times": {"this_property": ["Our DFT code, r²SCAN single point, 3 runs: from 4 s (5 atoms, 128 k-points) to 36 s (60 atoms, 1 k-point, charged cell) on 4 vCPUs, summing to 47 s.", "Our DFT code, HSE06 single point (5 atoms, 128 k-points): 8 s on 16 vCPUs (AMD EPYC).", "Our DFT code, r²SCAN single point with band energies (5 atoms, 256 k-points, bands at 4 k-points): 4 s on 4 vCPUs (AMD EPYC).", "Our DFT code, r²SCAN DFPT Γ-point phonons, permittivity and Born charges with their ground state (5 atoms, 256 k-points, further k-points of its own for the field's response): 19 s on 4 vCPUs (AMD EPYC).", "pydefect, finite-size charge corrections, 8 runs: 2 to 4 s each on 4 vCPUs (AMD EPYC), summing to 21 s.", "Its runs, timed or not, include those on the perfect crystal, and any on an element, but not those behind its hull of competing phases."]}}